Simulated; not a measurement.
{"formula": "Nb3Au2", "space_group": "I4/mmm", "property": "electric field gradients and quadrupole couplings", "method": {"name": "r²SCAN", "program": "dft", "known_error": "These runs use's own PAW data, which differ from the ground state's."}, "notes": ["The gradients are for atoms at rest. Vzz is the tensor's principal value of largest size. A coupling is the size of eQVzz/h, for the isotope's tabulated quadrupole moment Q (Stone, IAEA, INDC(NDS)-0833, 2021). A site's number counts its element's sites in the structure's order.", "Spin–orbit coupling is left out, which can move the gradients at and beside Au. In our tests it moved some heavy elements' by next to nothing, and Bi's in Bi₂Se₃ by over half.", "The remaining notes are on the crystal's structure and ground state.", "A crystal with this formula and space group has been made, but this one began from another, predicted structure, and needn't have the same arrangement of atoms."], "caution": "Some of these results are doubtful; see the notes after them.", "structure": {"cell": {"a": 2.826, "c": 21.951}, "sites": [["Nb", "2a", 0, 0, 0], ["Nb", "4e", 0, 0, 0.1979], ["Au", "4e", 0, 0, 0.402]], "relaxed_in": "r²SCAN", "starting_structure": "a calculated one from the Alexandria database"}, "values": {"sites": {"Nb1": {"Vzz_1e21_V_per_m2": 2.42, "asymmetry": 0.0, "isotope": "93Nb", "quadrupole_coupling_size_MHz": 18.7, "highest_NQR_line_MHz": 3.12}, "Nb2": {"Vzz_1e21_V_per_m2": -0.96, "asymmetry": 0.0, "isotope": "93Nb", "quadrupole_coupling_size_MHz": 7.45, "highest_NQR_line_MHz": 1.24}, "Au": {"Vzz_1e21_V_per_m2": -20.1, "asymmetry": 0.0, "Vzz_axis": "along c", "isotope": "197Au", "quadrupole_coupling_size_MHz": 266, "highest_NQR_line_MHz": 133}}}, "ground_state": {"method": "r²SCAN", "program": "dft", "energy_above_hull_meV_per_atom": 57, "magnetic_order": "none"}, "notes_on_the_results": {"notes": ["By Löwdin's projections in the DFT code, Au's d orbitals hold 9.55 electrons, and dxy + dx²−y² − (dxz + dyz)/2 − dz² is +0.04, with z along the axis of Vzz. These counts move charge from anions to cations, so they compare only between sites with like neighbours, and to about 0.03 electron. A positive imbalance makes Vzz more positive, but uneven p orbitals, which aren't counted, often outweigh it.", "The gradient at Au is less sure than the known error says. Those of linear gold(I) were 11 to 38% too small, and those of square-planar gold(III) up to 1.9 mm/s off, most of all where the measured one is near zero.", "At Nb1 and Nb2, a coarser mesh of k-points may change the gradient by up to a quarter, or by 0.04 × 10²¹ V/m² where it is small.", "The remaining notes are on the crystal's structure and ground state.", "The crystal lies 57 meV per atom above another structure of this formula, a measured one (COD 1510447) in space group I4/mmm too but with its atoms arranged differently."]}, "run_times": {"this_property": ["r²SCAN single point with electric field gradients (5 atoms, 4,608 k-points): 32 s on 4 vCPUs (Intel Xeon).", "r²SCAN single point with electric field gradients on a coarser k-mesh as a check (5 atoms, 2,048 k-points): 11 s on 4 vCPUs (Intel Xeon).", "r²SCAN single point (5 atoms, 1,323 k-points): 17 s on 4 vCPUs (AMD EPYC).", "Together these used 4.0 vCPU-minutes."]}}